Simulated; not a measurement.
{"formula": "AgAsBr4", "space_group": "C2/c", "property": "spin–orbit splittings at the band edges", "method": {"name": "r²SCAN with spin–orbit coupling", "program": "dft", "known_error": "In our tests on 11 semiconductors with no atom heavier than tellurium, r²SCAN's split-off energies were typically 5% under the measured ones (in Carrier and Wei, arXiv:cond-mat/0403409), while its gaps are usually too narrow, and its spin splittings have had only one test against measurement (Sakano et al., arXiv:1205.3005)."}, "notes": ["The bands, and so the gap, were made self-consistent with spin–orbit coupling, with no atom moved.", "The crystal has an inversion, which with time reversal keeps every level twofold, so no band's spins are split.", "Coordinates of k are in the reciprocal axes of the conventional cell.", "The remaining notes are on the crystal's structure and ground state.", "r²SCAN+rVV10 puts Cu's and Ag's filled d levels too high, so such a compound's gap is typically 1 to 2 eV too narrow, and can close."], "values": {"r²SCAN_gap_without_the_coupling_eV": 2.17, "r²SCAN_gap_with_the_coupling_eV": 2.11, "valence_top_at": "zone-boundary point k = (0, 1, 0)", "conduction_bottom_at": "near k = (0.08, 1, 0.21)", "valence_spin_splitting_meV": 0, "valence_spin_splitting_coefficient_α_eV_Å": 0, "conduction_spin_splitting_meV": 0, "conduction_spin_splitting_coefficient_α_eV_Å": 0}, "structure": {"cell": {"a": 7.85, "b": 15.463, "c": 6.729, "beta": 124.53}, "sites": [["Ag", "4e", 0, 0.0727, 0.25], ["As", "4e", 0, 0.5837, 0.25], ["Br", "8f", 0.2187, 0.3105, 0.7317], ["Br", "8f", 0.2486, 0.4349, 0.2322]], "relaxed_in": "r²SCAN+rVV10", "starting_structure": "a calculated one from the Alexandria database"}, "ground_state": {"method": "r²SCAN+rVV10", "program": "dft", "energy_above_hull_meV_per_atom": 24, "magnetic_order": "none"}, "notes_on_the_results": {"notes": ["Without the coupling, neither edge is a threefold level that lies clear of the other bands, so no split-off energy is given."]}, "run_times": {"this_property": ["r²SCAN single point, 2 runs (12 atoms): 7 s (36 k-points) and 25 s (120 k-points) on 4 vCPUs (Intel Xeon).", "r²SCAN single point with band energies (12 atoms, 36 k-points, bands at 73 k-points): 13 s on 16 vCPUs (Intel Xeon).", "r²SCAN single point with band energies, 2 runs (12 atoms, 36 k-points): 16 s (bands at 16 k-points) and 16 s (bands at 15 k-points) on 4 vCPUs (Intel Xeon).", "r²SCAN+SOC single point with band energies (12 atoms, 36 k-points, with a search for the band edges over many further k-points): 17 s on 16 vCPUs (Intel Xeon).", "Together these used 12 vCPU-minutes."]}}